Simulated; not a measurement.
{"formula": "BaAl4Te7", "space_group": "Pmn2_1", "property": "refractive index and optical absorption", "method": {"name": "r²SCAN+rVV10 by independent particles, moved to HSE06's gap, without excitons, local fields, phonons or spin–orbit coupling", "program": "dft", "known_error": "In our tests on 54 crystals with direct gaps over 1.2 eV, it missed the refractive index measured below the gap by 3% on average, while Abbe numbers were about a quarter too high, and absorption near the edge was often only half the measured."}, "notes": ["If p, d or f levels of Te form a band edge, spin–orbit coupling mixes them, which can brighten a weak or forbidden transition, though not one that parity forbids, and can shrink the spread between polarisations.", "The onsets share the error of HSE06's gap. In our tests on 150 semiconductors to which it gave 1 to 4 eV, HSE06 missed the measured gap by 0.3 eV on average, and was up to about 1 eV too narrow in ionic ones.", "The remaining notes are on the crystal's structure and ground state.", "The gap in r²SCAN+rVV10 is typically 20 to 30% too narrow, by our tests.", "With spin–orbit coupling a gap in r²SCAN+rVV10 is usually too narrow, so it needn't be nearer the real one than the gap without."], "caution": "Some of these results are doubtful; see the notes after them.", "values": {"refractive_index_at_long_wavelengths": 2.66, "electronic_permittivity": 7.07, "refractive_index_at_589_nm": 2.92, "refractive_index_at_589_nm_by_polarisation": {"along a": 2.99, "along b": 2.9, "along c": 2.87}, "birefringence_at_long_wavelengths": 0.082, "birefringence_at_589_nm": 0.123, "abbe_number": null, "onset_of_direct_absorption_at_1_per_μm_eV": 2.63, "onset_above_band_gap_eV": 0.43, "onset_of_direct_absorption_at_10_per_μm_eV": 3.13, "direct_absorption_at_589_nm_per_μm": 0, "efficiency_of_an_ideal_solar_cell_0.5_μm_thick_by_direct_absorption_percent": 10.4}, "structure": {"cell": {"a": 16.753, "b": 7.065, "c": 6.76}, "sites": [["Ba", "2a", 0, 0.1359, 0], ["Al", "4b", 0.121, 0.6649, 0.329], ["Al", "4b", 0.2488, 0.1792, 0.3446], ["Te", "2a", 0, 0.8594, 0.4619], ["Te", "4b", 0.1124, 0.3164, 0.4495], ["Te", "4b", 0.1131, 0.6888, 0.9452], ["Te", "4b", 0.2417, 0.1822, 0.9497]], "relaxed_in": "r²SCAN+rVV10", "starting_structure": "a calculated one from the Alexandria database"}, "ground_state": {"method": "r²SCAN+rVV10", "program": "dft", "energy_above_hull_meV_per_atom": 33, "magnetic_order": "none"}, "notes_on_the_results": {"notes": ["Every transition is moved up by 0.35 eV, which makes the least direct gap 2.21 eV, as in HSE06. That is also its band gap, to within 0.02 eV.", "The transition across r²SCAN+rVV10's least direct gap, at Γ, is weak: its Kane energy 2|p|²/m is 0.04 eV, as a mean over polarisations (0.00 along a, 0.11 along b and 0.00 along c). The first transition at that point whose mean Kane energy is 1 eV or more lies 0.67 eV higher.", "Direct absorption that is under 1 per μm, but can still matter in a thick piece, begins at the least direct gap of 2.21 eV.", "Some polarisation reaches 1 per μm at 2.37 eV, and at 2.73 eV all of them do, a spread of 0.36 eV. By axis, it is first reached at 2.37 eV along a, 2.73 eV along b and 2.65 eV along c.", "Up to 9 eV, the mean ε₂, smoothed by 0.1 eV, has a peak of 14 at 4.9 eV.", "The mean index rises by 0.2643 from 656 to 486 nm, for an Abbe number of 7.3, which doesn't count, since the crystal absorbs at or near those wavelengths.", "Sunlight (AM1.5G) offers 10.7 mA/cm² above the band gap of 2.20 eV, of which a film 500 nm thick on a mirror, with no reflection at its front, absorbs 6.0. With only the radiative loss of a perfect absorber with that gap, a film's efficiency would be 10.4%.", "Spin–orbit coupling, which is left out, narrows the least direct gap by 0.20 eV, and may move the onsets by as much. The absorption at 589 nm could then be much stronger.", "The remaining notes are on the crystal's structure and ground state.", "The ground state's band edges weren't searched for again with spin–orbit coupling, so its gap with that may be too wide."]}, "run_times": {"this_property": ["HSE06 single point with band energies (24 atoms, 12 k-points, bands at 8 k-points): 80 s on 32 vCPUs (Intel Xeon).", "r²SCAN+rVV10 single point with independent-particle optics (24 atoms, 24 k-points, 12-point k-mesh for the optics, 281 bands, k·p interpolation between the k-points): 7.2 min on 4 vCPUs (Intel Xeon).", "r²SCAN+rVV10 single point with independent-particle optics (24 atoms, 24 k-points, 1 k-point for the optics, 58 empty bands): 56 s on 16 vCPUs (Intel Xeon).", "Together these used 86 vCPU-minutes."]}}